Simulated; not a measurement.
{"formula": "SnGeS3", "space_group": "P2_1/c", "property": "lattice thermal conductivity", "of": {"temperature_K": 300}, "method": {"name": "the phonons' Boltzmann equation with three-phonon, four-phonon and isotope scattering, and wave-like tunnelling between branches, on forces from r²SCAN+rVV10", "program": "The DFT code, phono3py 4.13 and FourPhonon 1.3, with our own scripts for the force constants", "known_error": "Our test against measurement left out runs that failed such a check."}, "notes": ["An element's sites are numbered in the order in which the structure lists them.", "Wavevectors q are in the reciprocal axes of the conventional cell.", "The values leave out spin–orbit coupling.", "The remaining notes are on the crystal's structure and ground state.", "The gap in r²SCAN+rVV10 is typically 20 to 30% too narrow, by our tests."], "caution": "Some of these results are doubtful; see the notes after them.", "structure": {"cell": {"a": 7.312, "b": 10.14, "c": 6.849, "beta": 105.2}, "sites": [["Sn", "4e", 0.1234, 0.0802, 0.2743], ["Ge", "4e", 0.3177, 0.7093, 0.4966], ["S", "4e", 0.0529, 0.6769, 0.9196], ["S", "4e", 0.2225, 0.5054, 0.415], ["S", "4e", 0.4907, 0.2159, 0.6873]], "relaxed_in": "r²SCAN+rVV10", "starting_structure": "a measured one from the Crystallography Open Database"}, "values": {"conductivity_W_per_m_K": null}, "ground_state": {"method": "r²SCAN+rVV10", "program": "dft", "energy_above_hull_meV_per_atom": 0, "magnetic_order": "none"}, "notes_on_the_results": {"notes": ["The conductivity isn't settled, since much of the heat would pass by tunnelling between modes, which this method overestimates in a crystal of weakly bound layers, chains or molecules.", "The solution itself came to 0.93 W/(m K), as a mean over directions. That and the figures below may be far off, and count as no values. The force constants were fitted to the forces in 70 randomly displaced supercells, with Born charges found by perturbation theory with r²SCAN.", "By direction, the solution came to 0.63 W/(m K) along a, 0.82 along b and 1.39 along c, and its principal values are 0.59, 0.82 and 1.40. The lowest lies 1° from the normal to b and c. Across weak bonds the value is the least sure: in three layered crystals, other random supercells moved it by 11 to 24%, and the ratio of the best direction to the worst by up to 37%.", "The heat capacity is 1.53 MJ/(m³ K). In displacements as large as classical thermal motion's, the cubic forces are 17% of the harmonic ones. The strongest bonds set that figure, which says little of a loosely held atom. Over all the modes, most of which carry little heat, the phonons' widths are on average 4.7% of their frequencies. Four-phonon collisions make 19% of the scattering of those that carry the heat.", "Half of the heat is carried by phonons below 28 cm⁻¹, and nine tenths below 170, in a spectrum that reaches 436 and whose widest gap runs from 273 to 341. Half is carried by free paths of over 16 nm, in modes that hold 0.59% of the heat capacity. Half is carried by phonons that are faster than 1.9 km/s, and half by those that live longer than 9.4 ps. These medians follow whichever modes still carry the heat, so more scattering can raise them. Those figures are of the mean over directions. In the worst one, half of the heat is carried by modes that hold 0.08% of the heat capacity, and the carriers' velocities have a median component that way of 1.5 km/s, and their lifetimes a median of 20 ps. In the best, those are 0.78%, 1.5 km/s and 4.9 ps.", "By frequency, in steps of 50 cm⁻¹ from zero, the shares of the heat are 70, 12, 8, 2, 1, 0, 1 and 3%, with 3% above 400. By branch, counted from the lowest at each wavevector, the first 6 carry 22, 28, 16, 1, 2 and 1%, and the other 54 together 29%.", "These are the 8 modes with the largest shares of the heat on this mesh of 315 wavevectors, each with its number of equivalent wavevectors, its frequency, speed and lifetime, and their joint share: branch 3 at q = (0, 0, 1/9), ×2, 24 cm⁻¹, 4.0 km/s, 22 ps, 4.0%; branch 3 at q = (1/7, 0, 0), ×2, 19 cm⁻¹, 2.7 km/s, 38 ps, 3.9%; branch 2 at q = (0, 0, 1/9), ×2, 13 cm⁻¹, 2.4 km/s, 58 ps, 3.6%; branch 1 at q = (1/7, 0, 0), ×2, 14 cm⁻¹, 1.9 km/s, 68 ps, 3.5%; branch 2 at q = (0, 1/5, 1/9), ×4, 19 cm⁻¹, 2.1 km/s, 33 ps, 3.5%; branch 1 at q = (0, 1/5, 0), ×2, 13 cm⁻¹, 1.9 km/s, 51 ps, 2.8%; branch 2 at q = (1/7, 0, 0), ×2, 14 cm⁻¹, 2.3 km/s, 36 ps, 2.7%; branch 2 at q = (0, 1/5, 0), ×2, 16 cm⁻¹, 2.3 km/s, 29 ps, 2.2%. The modes nearest Γ also stand for the longer waves that the mesh misses, so their shares, and those of the lowest frequencies, depend on the mesh. The four-phonon rates are sampled at random, so the lifetime and share of a mode that is scattered mostly that way can be far off.", "It would be 22% higher without four-phonon scattering, 1% higher with one isotope of each element, and the same by relaxation times, which treat every collision as resisting the flow. Tunnelling between modes gives 22% of it, or 0.21 W/(m K), which is left out of the shares of the heat above. Our own correction for the longest sound waves, which phono3py's mesh samples poorly, gives 13% of the conductivity. In grains of 100 nm, whose walls scatter every phonon, it is 0.76 W/(m K), or 82% as much. Of the heat in those grains, tunnelling aside, half is carried below 35 cm⁻¹ and nine tenths below 220, and the lowest three branches carry 56%. With the bulk crystal's tunnelling, the conductivity within such a grain is 0.46 W/(m K) along a, 0.69 along b and 1.17 along c. Tunnelling isn't calculated again for the mean values without four-phonon scattering, with one isotope of each element and in grains, but is held at 0.21 W/(m K).", "By the fitted force constants, the lowest optical mode at Γ is 37 cm⁻¹, with 89% of its kinetic energy on Sn; and the lowest mode of the waves that double the cell, at q = (0, 1/2, 0), is 29 cm⁻¹, with 41% of its kinetic energy on Sn, 33% on S (13% on S3 and 11% on S1) and 27% on Ge. Under 40 cm⁻¹ the fit can be off by tens of cm⁻¹, and can hide a weak instability.", "At 300 K its phonons are strongly damped. Heat then also shifts their frequencies, which is left out, and can change the value by a third or more.", "A separate calculation of its harmonic spectrum, by frozen waves, found no imaginary mode at its own wavevectors.", "The remaining notes are on the crystal's structure and ground state.", "Learned potentials relaxed some other structures of this formula and put them higher, and DFT didn't calculate them, so one may still be lower."]}, "run_times": {"this_property": ["Drawing of randomly displaced supercells: 1 s on 4 vCPUs (AMD EPYC).", "r²SCAN+rVV10 single point, 74 runs: from 10 s (60 atoms, 4 k-points) to 53 s (100 atoms, 2×2×2 k-mesh) on 16 vCPUs (AMD EPYC), summing to 30 min.", "r²SCAN DFPT permittivity and Born charges with their ground state (20 atoms, 32 k-points, further k-points of its own for the field's response): 51 s on 16 vCPUs (AMD EPYC).", "phono3py and FourPhonon, phonon Boltzmann transport with three-phonon scattering and randomly sampled four-phonon processes, after a fit of force constants to given forces (20 atoms, 315 three-phonon q-points): 6.5 min on 16 vCPUs (AMD EPYC).", "Together these used 10 vCPU-hours."]}}